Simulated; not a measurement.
{"formula": "Fr2RbEuCl6", "space_group": "R-3m", "property": "refractive index and optical absorption", "method": {"name": "r²SCAN+rVV10 by independent particles, moved to HSE06's gap, without excitons, local fields, phonons or spin–orbit coupling", "program": "dft", "known_error": "We have no test on magnets, and in our tests on 54 other crystals with direct gaps over 1.2 eV, it missed the refractive index measured below the gap by 3% on average."}, "notes": ["Spin–orbit coupling, which is left out, splits a partly filled f shell, and may change the gap and this spectrum markedly.", "The onsets share the error of HSE06's gap. We have no test on trivalent europium, whose empty 4f level may set the gap, and in our tests on three chalcogenides of divalent europium, whose gaps start from 4f levels, HSE06 was 1 to 1.5 eV narrower than the measured gap.", "Coordinates of k are in the reciprocal axes of the conventional cell.", "The remaining notes are on the crystal's structure and ground state.", "Nearly all the compounds of Fr from which the hull is built are copies of like elements' compounds, so a missing competing phase is likelier than usual.", "r²SCAN puts Eu's filled 4f levels too high, which narrows the gap of a compound of divalent Eu or closes it, and its volume can be 5% too small. It also binds trivalent Eu too weakly, by about 0.6 eV for each Eu atom beyond its usual error, in our test against measurement.", "Beside the open 4f shell of trivalent Ce, Eu or Yb, the gap in r²SCAN+rVV10 usually opens at the 4f levels, and was 4 to 8 times too narrow in our tests on five oxides.", "r²SCAN+rVV10 can choose the wrong magnetic order, or give one to a crystal that really has none."], "caution": "Some of these results are doubtful; see the notes after them.", "structure": {"cell": {"a": 7.855, "c": 21.298}, "sites": [["Fr", "6c", 0, 0, 0.2326], ["Rb", "3a", 0, 0, 0], ["Eu", "3b", 0, 0, 0.5], ["Cl", "18h", 0.1632, 0.8368, 0.5698]], "relaxed_in": "r²SCAN+rVV10", "starting_structure": "a guess, made by putting other elements into another crystal's structure, with its cell estimated from like compounds, by learned potentials and a fit to DFT's volumes"}, "values": {"refractive_index_at_long_wavelengths": 1.6, "electronic_permittivity": 2.55, "refractive_index_at_589_nm": 1.63, "refractive_index_at_589_nm_by_polarisation": {"across c": 1.63, "along c": 1.62}, "birefringence_at_long_wavelengths": 0.005, "birefringence_at_589_nm": 0.01, "abbe_number": 19, "onset_of_direct_absorption_at_1_per_μm_eV": 2.8, "onset_above_band_gap_eV": 0.05, "onset_of_direct_absorption_at_10_per_μm_eV": 4.47, "direct_absorption_at_589_nm_per_μm": 0, "efficiency_of_an_ideal_solar_cell_0.5_μm_thick_by_direct_absorption_percent": 5.0}, "ground_state": {"method": "r²SCAN+rVV10", "program": "dft", "energy_above_hull_meV_per_atom": 32, "magnetic_order": "ferromagnetic", "kind_of_order_is_decided_in_this_method": false}, "notes_on_the_results": {"notes": ["Every transition is moved up by 2.20 eV, which makes the least direct gap 2.80 eV, as in HSE06. The band gap in HSE06 is 2.75 eV, and without phonons nothing is absorbed between the two.", "The transition across r²SCAN+rVV10's least direct gap, at the zone-boundary point k = (0, 0, 1.5), is forbidden or nearly so: its Kane energy 2|p|²/m is under 0.01 eV. No transition at that point up to 3.0 eV higher has a mean Kane energy of 1 eV.", "The polarisations' onsets lie close together: their spread, from where one reaches 1 per μm to where all do, is 0.03 eV.", "Up to 10 eV, the mean ε₂, smoothed by 0.1 eV, has peaks of 0.33 at 3.3 eV, 0.72 at 4.5 eV and 2.4 at 9.4 eV.", "Sunlight (AM1.5G) offers 3.5 mA/cm² above the band gap of 2.75 eV, of which a film 500 nm thick on a mirror, with no reflection at its front, absorbs 2.2. With only the radiative loss of a perfect absorber with that gap, a film's efficiency would be 5.0%. That is as uncertain as the absorption near the edge.", "The shift exceeds the gap that it corrects, so the strength of the absorption near the edge is uncertain. Where that absorption is strong, the index is uncertain too, even at long wavelengths. In a magnet one shift for all transitions is crude, and those within an ion's own shell, which colour many such crystals, are missing. r²SCAN+rVV10 misplaces the f levels of Eu, so the transitions from or to them are unreliable.", "The remaining notes are on the crystal's structure and ground state.", "The crystal's relaxation began in space group Fm-3m with 10 atoms in the primitive cell, and didn't keep that symmetry.", "Its Eu has a moment of about 6 μB, which marks it as trivalent, or nearly so. The real trivalent ion has no moment in its ground state, since its orbital moment, which is left out here, cancels its spin. r²SCAN+rVV10 also puts its one empty majority-spin 4f level at or just above the Fermi level, which closes any real gap or makes it far too narrow.", "The magnetic order is undecided, since the lowest states are too close to rank with confidence. The spins lie 7.9 Å or more apart and hardly couple, so they would be paramagnetic at all but the lowest temperatures.", "The gap depends on the order: in r²SCAN+rVV10 and on the same k-points, another state, with opposed spins and no net moment, has a gap that is 0.08 eV wider."]}, "run_times": {"this_property": ["HSE06 single point with band energies (10 atoms, 25 k-points, bands at 3 k-points, spin-polarised): 37 s on 32 vCPUs (Intel Xeon).", "r²SCAN+rVV10 single point with independent-particle optics (10 atoms, 100 k-points, 76 empty bands, k·p interpolation between the k-points, spin-polarised): 13 min on 4 vCPUs (Intel Xeon).", "r²SCAN+rVV10 single point with independent-particle optics (10 atoms, 100 k-points, 1 k-point for the optics, 30 empty bands, spin-polarised): 72 s on 16 vCPUs (Intel Xeon).", "Together these used 91 vCPU-minutes."]}}